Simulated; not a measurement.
{"material": "amorphous SiO₂/largely crystalline HfO₂ with an oxide layer of 50% Bi and 50% Zr", "family": "dipole layers between amorphous silica and largely crystalline hafnia", "design": {"dopant": "Bi", "codopant": "Zr", "share": 50}, "added_cations_1e14_per_cm2": {"Bi": 3.63, "Zr": 3.63}, "method": "Learned potentials made this structure. NEP89 quenched the two films, and PET-MAD relaxed them, and then, with every mass set to 25 u, melted the middle of the stack at 5000 K, held it at 3200 K for 4.5 ps, cooled it to 1400 K in 9 ps and then to 100 K, and relaxed it. r²SCAN at 500 eV (PAW, Γ point, dipole correction) then relaxed it for up to 12 steps, towards 0.12 eV/Å. Atoms tagged 0 stayed where the potentials put them, and those tagged 2 moved as one body. The undoped stacks' and crystalline oxides' values were calculated beforehand in the DFT code, with the same PAW files. A threshold shift is the vacuum step of a blank, which is the same stack with a layer of HfO₂, less this stack's.", "check_against_measurements": "This method missed its check: for six elements, differences between mean shifts were 0.32 V off, where 0.25 was allowed and predicting no change gives 0.44. That supports a large change's direction, and not its size. The other quantities are unchecked. No measured shift was compared for Bi. No measured shift was compared for Zr.", "limits": "There is no silicon channel, gate metal or fixed charge, and the layer was put at the interface by hand. The potentials have no explicit long-range electrostatics. PET-MAD's energies favour large dipoles more than r²SCAN's do, so it probably exaggerates differences between layers. The slab's free faces can set its gap. The melt's height is fixed by an assumed volume for each oxide, which the added thickness mostly repeats.", "note": "This is one small glass. Its step scatters from glass to glass by 0.6 to 1.2 V, depending on the layer, so only the mean of many is a prediction. A state's shares are as the DFT code divides it among the atoms, and another division would give other shares.", "zero_of_the_shifts": "The blank only adds HfO₂ to HfO₂, which should shift nothing, yet its vacuum step lies 0.26 ± 0.05 V from that of the stack with no layer, for an unknown cause. So the zero of these shifts is unsure by about that much, and those from the blank were mostly more negative than the measured ones.", "threshold_shift_of_all_cells_V": {"mean": -0.333, "standard_error": 0.068, "cells": 127, "mean_from_the_stack_with_no_layer": -0.069}, "r2SCAN": {"vacuum_step_hafnia_less_silica_eV": -1.33, "slab_gap_eV": 3.066, "highest_filled_state_shares": {"O": 0.84, "Si": 0.01, "Hf": 0.02, "Zr": 0.02, "Bi": 0.12}, "lowest_empty_state_shares": {"O": 0.4, "Si": 0.0, "Hf": 0.13, "Zr": 0.0, "Bi": 0.47}, "threshold_shift_V": -0.263, "largest_force_left_eV_per_angstrom": 0.036, "dopants": {"Bi": {"effective_coordination_number": 3.32, "oxygen_bond_angstrom": 2.155, "share_of_its_oxygens_on_Si": 0.15, "share_of_its_oxygens_on_Hf": 0.54}, "Zr": {"effective_coordination_number": 5.24, "oxygen_bond_angstrom": 2.084, "share_of_its_oxygens_on_Si": 0.35, "share_of_its_oxygens_on_Hf": 0.7}}, "Si_O_Si_bridges": 43, "oxygens_on_one_Si": 10, "O_O_bonds": 0}, "structure_from_the_learned_potentials": {"cell_angstrom": [10.5, 10.5, 29.0], "elements": "O O O Si O O Si O O Si Si Si O O Si Si O Si O Si O Si Si Si O O Si O Si O O O Si Si O O Si O O Si O O Si O O O O O O O O O O Si O Si Si O O Si O O O O O O O O Si O O O O O O O Hf Hf Hf Hf Hf Hf O Hf O Hf O O O O Hf O Hf O O O Hf O O Hf O O O O O O Hf Hf O O O O Hf Hf O O O O O O O O O O Hf O O O O O Hf Hf Hf Hf O Hf O Hf O O O O O Hf O O O O O Zr Bi Zr O Zr O O O O Zr O Bi Bi O Bi O O", "tags": "1001000010000011101111011111001000101000010000101111001100011000011101012112222121111112122211222211221111112121212121112122212122112222121212211111111111111111111111", "positions_angstrom": [[2.482, 4.565, 16.453], [1.394, 6.51, 7.31], [8.62, 4.161, 5.053], [0.52, 5.439, 12.4], [8.257, 10.079, 8.593], [5.277, 7.773, 5.525], [3.845, 8.242, 6.093], [9.301, 0.424, 6.491], [5.145, 8.312, 10.08], [4.896, 7.31, 8.803], [1.675, 0.043, 8.679], [8.517, 4.153, 8.181], [9.757, 8.275, 7.224], [2.667, 0.768, 7.642], [8.28, 9.612, 10.175], [6.918, 1.688, 10.919], [5.589, 2.008, 11.841], [6.628, 7.547, 6.379], [4.07, 6.038, 9.552], [2.586, 0.214, 11.685], [4.004, 2.29, 9.765], [9.16, 6.545, 10.166], [4.367, 3.67, 6.096], [4.719, 8.348, 11.668], [9.588, 10.162, 10.995], [8.5, 6.815, 14.678], [9.617, 2.946, 17.084], [1.82, 5.471, 11.345], [2.022, 5.938, 5.928], [6.277, 7.185, 7.946], [8.24, 7.941, 10.288], [3.202, 4.806, 5.961], [3.911, 0.792, 6.631], [8.727, 9.536, 7.142], [6.546, 2.383, 9.461], [3.847, 7.892, 7.697], [10.179, 10.121, 12.523], [3.892, 2.138, 5.673], [4.679, 3.568, 7.685], [0.535, 7.675, 8.031], [0.061, 2.708, 6.222], [8.179, 2.329, 11.658], [7.195, 4.681, 5.723], [7.486, 8.92, 6.311], [1.434, 8.998, 8.275], [0.747, 5.16, 5.211], [9.84, 0.852, 13.601], [3.81, 9.864, 5.85], [10.494, 7.019, 9.388], [7.065, 0.048, 10.782], [9.707, 6.024, 11.606], [4.238, 1.969, 15.743], [7.202, 4.192, 7.261], [10.064, 4.243, 5.873], [8.424, 5.225, 9.461], [3.436, 5.663, 11.057], [5.148, 2.332, 8.614], [7.341, 6.294, 5.662], [0.371, 0.977, 8.477], [4.166, 2.622, 11.342], [2.267, 0.11, 10.134], [2.702, 7.331, 5.338], [9.688, 4.899, 7.324], [8.979, 2.593, 8.298], [5.714, 4.137, 5.245], [0.056, 4.04, 13.152], [4.072, 4.231, 11.557], [9.497, 9.531, 15.938], [9.943, 1.676, 7.346], [3.963, 6.918, 11.967], [5.21, 1.019, 7.627], [3.045, 1.723, 12.102], [9.967, 0.816, 23.947], [5.935, 6.335, 15.791], [6.525, 1.342, 17.209], [1.218, 3.21, 21.931], [2.97, 4.627, 22.412], [1.218, 1.964, 23.519], [8.224, 7.209, 23.522], [5.552, 7.955, 16.8], [6.47, 4.628, 22.412], [2.671, 9.035, 16.716], [4.331, 9.425, 17.966], [0.404, 0.506, 15.42], [1.319, 2.367, 15.349], [8.274, 8.955, 19.725], [3.024, 7.22, 19.935], [8.229, 8.458, 21.94], [3.286, 7.157, 16.937], [1.219, 5.737, 22.132], [9.97, 9.873, 22.425], [1.221, 8.459, 21.939], [1.366, 0.319, 19.29], [9.536, 1.371, 16.734], [9.974, 8.505, 23.901], [2.969, 8.507, 23.895], [8.219, 1.962, 23.517], [2.967, 3.259, 23.887], [1.325, 8.817, 18.394], [3.331, 5.769, 18.334], [9.968, 3.258, 23.892], [4.718, 0.489, 22.128], [10.242, 9.596, 20.308], [1.295, 10.313, 12.5], [6.402, 9.371, 20.361], [7.398, 8.589, 17.92], [4.544, 8.584, 19.765], [1.173, 3.626, 19.715], [4.721, 5.741, 22.124], [9.419, 7.194, 19.704], [6.467, 3.258, 23.883], [0.523, 3.399, 17.74], [2.967, 9.875, 22.421], [0.789, 4.76, 15.326], [2.974, 6.064, 23.94], [6.464, 4.59, 20.258], [8.221, 0.485, 22.133], [0.008, 1.799, 19.872], [4.447, 3.982, 18.057], [9.442, 3.758, 15.689], [2.969, 0.819, 23.943], [0.92, 6.245, 13.776], [1.217, 0.487, 22.134], [4.716, 3.215, 21.928], [6.469, 9.876, 22.42], [6.395, 1.912, 20.022], [6.471, 6.065, 23.939], [9.742, 4.373, 20.28], [8.225, 3.209, 21.931], [8.222, 5.738, 22.128], [8.361, 2.083, 19.935], [4.976, 3.26, 19.839], [4.718, 1.964, 23.513], [4.722, 7.211, 23.518], [9.97, 6.063, 23.944], [9.971, 4.624, 22.416], [2.538, 2.123, 19.048], [1.221, 7.21, 23.523], [1.319, 5.675, 19.006], [6.472, 8.507, 23.892], [2.908, 9.955, 20.311], [4.72, 8.463, 21.936], [6.467, 0.818, 23.941], [1.002, 7.568, 19.884], [5.213, 6.959, 18.668], [7.39, 1.657, 14.684], [0.237, 6.342, 16.27], [8.435, 3.221, 18.206], [9.842, 8.708, 13.142], [10.13, 7.794, 14.948], [8.256, 5.444, 19.124], [8.664, 2.847, 13.546], [6.686, 9.317, 15.592], [2.706, 2.56, 16.845], [8.399, 0.32, 18.959], [3.759, 9.64, 11.989], [4.217, 8.964, 15.375], [1.758, 0.504, 17.197], [7.848, 10.434, 16.876], [1.399, 9.263, 15.178], [6.133, 2.92, 15.949], [5.424, 10.233, 14.18], [3.097, 4.357, 20.299], [6.74, 6.264, 13.85], [7.33, 4.216, 13.794], [5.88, 8.581, 12.765]]}, "structure_after_r2SCAN": {"cell_angstrom": [10.5, 10.5, 29.0], "elements": "O O O Si O O Si O O Si Si Si O O Si Si O Si O Si O Si Si Si O O Si O Si O O O Si Si O O Si O O Si O O Si O O O O O O O O O O Si O Si Si O O Si O O O O O O O O Si O O O O O O O Hf Hf Hf Hf Hf Hf O Hf O Hf O O O O Hf O Hf O O O Hf O O Hf O O O O O O Hf Hf O O O O Hf Hf O O O O O O O O O O Hf O O O O O Hf Hf Hf Hf O Hf O Hf O O O O O Hf O O O O O Zr Bi Zr O Zr O O O O Zr O Bi Bi O Bi O O", "tags": "1001000010000011101111011111001000101000010000101111001100011000011101012112222121111112122211222211221111112121212121112122212122112222121212211111111111111111111111", "positions_angstrom": [[2.656, 4.377, 16.215], [1.394, 6.51, 7.31], [8.62, 4.161, 5.053], [0.594, 5.333, 12.258], [8.257, 10.079, 8.593], [5.277, 7.773, 5.525], [3.845, 8.242, 6.093], [9.301, 0.424, 6.491], [5.124, 8.328, 10.044], [4.896, 7.31, 8.803], [1.675, 0.043, 8.679], [8.517, 4.153, 8.181], [9.757, 8.275, 7.224], [2.667, 0.768, 7.642], [8.295, 9.578, 10.154], [6.977, 1.668, 10.855], [5.677, 2.015, 11.807], [6.628, 7.547, 6.379], [4.137, 5.999, 9.519], [2.65, 0.199, 11.671], [4.023, 2.286, 9.774], [9.168, 6.526, 10.15], [4.367, 3.67, 6.096], [4.734, 8.303, 11.632], [9.665, 10.1, 10.88], [8.613, 6.648, 14.47], [9.781, 2.749, 16.818], [1.864, 5.395, 11.184], [2.022, 5.938, 5.928], [6.277, 7.185, 7.946], [8.238, 7.911, 10.28], [3.202, 4.806, 5.961], [3.911, 0.792, 6.631], [8.727, 9.536, 7.142], [6.565, 2.367, 9.417], [3.847, 7.892, 7.697], [10.244, 10.014, 12.4], [3.892, 2.138, 5.673], [4.679, 3.568, 7.685], [0.535, 7.675, 8.031], [0.061, 2.708, 6.222], [8.294, 2.287, 11.493], [7.195, 4.681, 5.723], [7.486, 8.92, 6.311], [1.434, 8.998, 8.275], [0.747, 5.16, 5.211], [9.842, 0.714, 13.464], [3.81, 9.864, 5.85], [10.498, 7.011, 9.381], [7.1, 0.02, 10.786], [9.746, 5.954, 11.558], [4.411, 1.831, 15.424], [7.202, 4.192, 7.261], [10.064, 4.243, 5.873], [8.41, 5.218, 9.455], [3.482, 5.622, 11.003], [5.148, 2.332, 8.614], [7.341, 6.294, 5.662], [0.371, 0.977, 8.477], [4.234, 2.609, 11.346], [2.281, 0.107, 10.132], [2.702, 7.331, 5.338], [9.688, 4.899, 7.324], [8.979, 2.593, 8.298], [5.714, 4.137, 5.245], [0.177, 3.911, 12.964], [4.136, 4.218, 11.564], [9.669, 9.362, 15.731], [9.943, 1.676, 7.346], [3.95, 6.892, 11.917], [5.21, 1.019, 7.627], [3.129, 1.693, 12.108], [10.158, 0.571, 23.622], [6.007, 6.197, 15.374], [6.646, 1.179, 16.987], [1.409, 2.965, 21.606], [3.161, 4.382, 22.087], [1.408, 1.719, 23.193], [8.414, 6.964, 23.197], [5.741, 7.788, 16.461], [6.661, 4.383, 22.086], [2.852, 8.82, 16.426], [4.533, 9.199, 17.675], [0.586, 0.299, 15.168], [1.478, 2.18, 15.086], [8.46, 8.731, 19.396], [3.217, 6.992, 19.612], [8.42, 8.213, 21.614], [3.458, 6.949, 16.625], [1.41, 5.492, 21.806], [10.161, 9.628, 22.1], [1.412, 8.214, 21.613], [1.541, 0.086, 18.996], [9.713, 1.184, 16.47], [10.164, 8.26, 23.576], [3.16, 8.262, 23.57], [8.41, 1.717, 23.192], [3.158, 3.014, 23.562], [1.502, 8.605, 18.095], [3.537, 5.549, 18.012], [10.159, 3.013, 23.567], [4.909, 0.244, 21.803], [10.437, 9.371, 19.991], [1.357, 10.31, 12.502], [6.596, 9.126, 20.041], [7.585, 8.372, 17.609], [4.747, 8.336, 19.442], [1.361, 3.415, 19.409], [4.912, 5.496, 21.798], [9.604, 6.963, 19.392], [6.658, 3.013, 23.557], [0.692, 3.215, 17.44], [3.158, 9.63, 22.096], [0.938, 4.594, 15.14], [3.165, 5.819, 23.615], [6.651, 4.344, 19.927], [8.412, 0.24, 21.807], [0.181, 1.582, 19.554], [4.653, 3.725, 17.734], [9.585, 3.584, 15.446], [3.16, 0.574, 23.618], [1.053, 6.109, 13.627], [1.408, 0.242, 21.808], [4.907, 2.97, 21.603], [6.659, 9.631, 22.095], [6.591, 1.664, 19.777], [6.662, 5.82, 23.614], [9.914, 4.15, 19.956], [8.416, 2.964, 21.605], [8.412, 5.493, 21.803], [8.55, 1.868, 19.659], [5.161, 2.982, 19.521], [4.908, 1.72, 23.187], [4.913, 6.966, 23.193], [10.16, 5.818, 23.619], [10.161, 4.38, 22.091], [2.712, 1.904, 18.747], [1.412, 6.965, 23.198], [1.512, 5.449, 18.707], [6.663, 8.262, 23.567], [3.092, 9.718, 19.993], [4.911, 8.218, 21.611], [6.657, 0.573, 23.616], [1.196, 7.332, 19.569], [5.414, 6.727, 18.322], [7.517, 1.518, 14.498], [0.322, 6.135, 16.096], [8.595, 3.021, 17.928], [9.967, 8.57, 12.966], [10.246, 7.613, 14.775], [8.431, 5.236, 18.788], [8.804, 2.721, 13.393], [6.869, 9.185, 15.326], [2.884, 2.352, 16.554], [8.58, 0.106, 18.674], [3.813, 9.615, 11.968], [4.384, 8.879, 15.11], [1.95, 0.301, 16.898], [8.001, 10.298, 16.622], [1.536, 9.022, 14.94], [6.281, 2.81, 15.754], [5.611, 10.2, 13.981], [3.305, 4.126, 19.97], [6.916, 6.117, 13.501], [7.44, 4.066, 13.627], [5.97, 8.482, 12.634]]}, "run_times": ["melt and quench of 2 cells with the learned potential PET-MAD, 64 runs (166 atoms): 2,964 to 5,564 s each on 4 vCPUs (AMD EPYC).", "r²SCAN relaxation, 128 runs (166 atoms): 110 to 725 s each on 16 vCPUs (AMD EPYC, Intel Xeon).", "HSE06 single point, 4 runs (166 atoms): 494 to 808 s each on 16 vCPUs (AMD EPYC, Intel Xeon)."]}